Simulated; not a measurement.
{"formula": "Zr3Zn", "space_group": "Pmma", "property": "plasma frequency and Fermi velocity", "method": {"name": "r²SCAN", "program": "The DFT code and BoltzTraP2 26.3.1", "known_error": "In our tests on 28 metals, its plasma frequencies missed the measured ones by 13% in the median and were mostly too high, most of all in the magnets Fe and FeSn, at 1.7 and 2.6 times the measured."}, "notes": ["BoltzTraP2 interpolated the bands from 1430 irreducible k-points. The sums over the Fermi surface are at 300 K, without spin–orbit coupling. The plasma frequency is Drude's, unscreened. All electrons are taken to have one mean free path λ, which isn't calculated. Correlations that make electrons heavier are left out."], "structure": {"cell": {"a": 4.593, "b": 3.746, "c": 9.684}, "sites": [["Zr", "2e", 0.25, 0, 0.1132], ["Zr", "2e", 0.25, 0, 0.6607], ["Zr", "2f", 0.25, 0.5, 0.3903], ["Zn", "2f", 0.25, 0.5, 0.8815]], "relaxed_in": "r²SCAN", "starting_structure": "a calculated one from the Alexandria database"}, "values": {"plasma_frequency_eV": 2.87, "rms_fermi_velocity_1e5_m_per_s": 3.06, "resistivity_times_mean_free_path_1e-16_ohm_m2": 20.0, "lowest_plasma_frequency_eV": 1.87, "highest_plasma_frequency_eV": 3.34, "resistivity_times_mean_free_path_along_best_axis_1e-16_ohm_m2": 15.3, "resistivity_times_mean_free_path_along_worst_axis_1e-16_ohm_m2": 39.3}, "ground_state": {"method": "r²SCAN", "program": "dft", "energy_above_hull_meV_per_atom": 59, "magnetic_order": "none"}, "notes_on_the_results": {"notes": ["The plasma frequency is 3.34 eV along a, 3.18 along b and 1.87 along c, with a root mean square of 2.87. On their own k-mesh, these sums have 0.70 states per eV and atom at the Fermi level.", "The resistivity times λ is 15.3 × 10⁻¹⁶ Ω m² along a, 17.0 along b and 39.3 along c, with a harmonic mean of 20.0.", "The remaining notes are on the crystal's structure and ground state.", "Started from a learned potential's guess instead, DFT relaxes the crystal into another form, with space group Pmma and 21.00 Å³ per atom, which is 11 meV per atom lower.", "Another structure of this formula, one built by analogy with a form of MgZr₃, in space group Pm-3m, lies 24 meV per atom below the crystal."]}, "run_times": {"this_property": ["r²SCAN single point with band energies (8 atoms, 252 k-points, bands at 90 k-points): 30 s on 4 vCPUs (Intel Xeon).", "r²SCAN single point with band energies, 6 runs (8 atoms, 252 k-points): from 7 s to 43 s (both of those: bands at 320 k-points) on 16 vCPUs, summing to 1.9 min.", "BoltzTraP2, band interpolation and Boltzmann transport, 4 runs (8 atoms, 9 bands): from 4 s (90 irreducible k-points) to 16 s (1,430 irreducible k-points) on 4 vCPUs (AMD EPYC), summing to 31 s.", "Together these used 34 vCPU-minutes."]}}